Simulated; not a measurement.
{"formula": "Ta3Al2N", "space_group": "P4_132", "property": "orbital make-up of the electronic states", "method": {"name": "r²SCAN, with Löwdin's projections of the states", "program": "our DFT code", "known_error": "In our tests on 61 crystals, our DFT code and VASP agreed within 0.05 eV on a centre and 1 point on a share nine times in ten, but another choice of orbitals often changes a share by 10 to 60% of itself, and typically moves a centre by 0.1 eV, or by 0.3 for an early metal's d and 0.7 for a metal's p."}, "notes": ["Our DFT code projects the states on free atoms' orbitals, made orthogonal by Löwdin's method, and our own script averages over energy, so counts and shares are approximate.", "A shell's centre is the mean energy of the middle 80% of its filled states, over all its element's atoms, and its marks are the means around their 10% and 90% points. Its count includes its share of the bonds, so a formally empty shell has one too.", "What a shell has below the lowest energy that is counted, as in the 2s bands of N, O and F, is left out, so its count can be short.", "Energies are from the Fermi level, and states are counted down to −12 eV. A shell may have gaps between its marks, so its centre is a mean and needn't be a level. Weight in a distant band can pull a mark far out, and the centre too.", "Densities of states are of both spins, and are converged to about 5%, except beside narrow peaks and in dips. Those at the Fermi level are averaged over about 0.1 eV, so beside a steep edge they take in its tail.", "The rest of the states lies in shells that aren't named, such as most elements' outer s, or in no orbital, as between the atoms. Most metals' empty p shells aren't projected on, so their neighbours' counts and shares take in part of that weight.", "These states are calculated without spin–orbit coupling, which would split Ta 5d."], "values": {"filled_shells": {"Ta 5d": {"electrons_per_atom": 3.9, "centre_eV": -3.05, "lower_mark_eV": -6.9, "upper_mark_eV": -0.8}, "Al 3p": {"electrons_per_atom": 2.3, "centre_eV": -3.97, "lower_mark_eV": -7.7, "upper_mark_eV": -1.6}, "N 2p": {"electrons_per_atom": 4.1, "centre_eV": -6.25, "lower_mark_eV": -8.0, "upper_mark_eV": -3.7}}, "states_at_the_fermi_level_per_eV_per_atom": 0.26, "mean_states_per_eV_per_atom_in_ranges_from_the_fermi_level": {"−1.5 to 0 eV": 0.32, "−0.3 to 0 eV": 0.52, "0 to 0.3 eV": 0.22, "0 to 1.5 eV": 0.47}, "shares_at_the_fermi_level_percent": {"Ta 5d": 78, "Al 3p": 9, "N 2p": 3, "the rest": 10}, "states_at_the_fermi_level_per_eV_per_atom_of_its_element": {"Ta 5d": 0.41, "Al 3p": 0.075, "N 2p": 0.048}}, "structure": {"cell": {"a": 7.004}, "sites": [["Ta", "12d", 0.125, 0.2046, 0.4546], ["Al", "8c", 0.0711, 0.0711, 0.0711], ["N", "4a", 0.375, 0.375, 0.375]], "relaxed_in": "r²SCAN", "starting_structure": "a calculated one from the Alexandria database"}, "ground_state": {"method": "r²SCAN", "program": "our DFT code", "energy_above_hull_meV_per_atom": 2, "magnetic_order": "none"}, "notes_on_the_results": {"notes": ["Within 1.5 eV of the Fermi level the density of states, per eV and atom and averaged over about 0.1 eV, is highest (0.70) at +1.30 eV. Within 1.5 eV of the Fermi level it is lowest (0.13) at −0.45 eV."]}, "run_times": {"this_property": ["Our DFT code, r²SCAN single point with density of states (24 atoms, 5×5×5 k-mesh, 10×10×10 k-mesh for the density of states): 35 s on 16 vCPUs (AMD EPYC)."]}}